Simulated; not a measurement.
{"formula": "C3H6F3O3SSe2", "space_group": "P-1", "property": "electric field gradients and quadrupole couplings", "method": {"name": "r²SCAN+rVV10", "program": "dft", "known_error": "In our tests on 74 crystals, 83 quadrupole couplings of various elements lay typically 10% from the measured ones, and within 25% four times in five, though small ones can be far off."}, "notes": ["The gradients are for atoms at rest. Vzz is the tensor's principal value of largest size. A coupling is the size of eQVzz/h, for the isotope's tabulated quadrupole moment Q (Stone, IAEA, INDC(NDS)-0833, 2021). A site's number counts its element's sites in the structure's order.", "Our tests had no ²H. Where water or a CH₃, NH₃ or NH₄ group turns, a measured coupling is an average, and can be far smaller."], "caution": "Some of these results are doubtful; see the notes after them.", "structure": {"cell": {"a": 7.173, "b": 7.363, "c": 9.65, "alpha": 76.43, "beta": 75.63, "gamma": 64.36}, "sites": [["C", "2i", 0.0919, 0.4931, 0.2891], ["C", "2i", 0.1732, 0.7815, 0.7989], ["C", "2i", 0.3649, 0.8337, 0.4322], ["H", "2i", 0.0741, 0.4735, 0.6979], ["H", "2i", 0.0674, 0.8585, 0.7208], ["H", "2i", 0.1178, 0.6148, 0.3161], ["H", "2i", 0.1768, 0.3464, 0.3488], ["H", "2i", 0.2564, 0.8718, 0.8056], ["H", "2i", 0.2807, 0.6289, 0.7773], ["O", "2i", 0.2622, 0.8776, 0.1833], ["O", "2i", 0.3681, 0.3101, 0.792], ["O", "2i", 0.4691, 0.0596, 0.2026], ["Se", "2i", 0.0089, 0.2351, 0.0159], ["Se", "2i", 0.2219, 0.4669, 0.0878], ["S", "2i", 0.4406, 0.8697, 0.2335], ["F", "2i", 0.206, 1.0033, 0.4749], ["F", "2i", 0.3008, 0.6801, 0.4768], ["F", "2i", 0.4753, 0.208, 0.5015]], "relaxed_in": "r²SCAN+rVV10", "starting_structure": "a measured one from the Crystallography Open Database"}, "values": {"sites": {"C1": {"Vzz_1e21_V_per_m2": 3.68, "asymmetry": 0.06}, "C2": {"Vzz_1e21_V_per_m2": 3.84, "asymmetry": 0.07}, "C3": {"Vzz_1e21_V_per_m2": -4.06, "asymmetry": 0.03}, "H1": {"Vzz_1e21_V_per_m2": 2.73, "asymmetry": 0.04, "isotope": "2H", "quadrupole_coupling_size_MHz": 0.189, "highest_NQR_line_MHz": 0.143}, "H2": {"Vzz_1e21_V_per_m2": 2.84, "asymmetry": 0.05, "isotope": "2H", "quadrupole_coupling_size_MHz": 0.197, "highest_NQR_line_MHz": 0.15}, "H3": {"Vzz_1e21_V_per_m2": 2.78, "asymmetry": 0.03, "isotope": "2H", "quadrupole_coupling_size_MHz": 0.192, "highest_NQR_line_MHz": 0.145}, "H4": {"Vzz_1e21_V_per_m2": 2.8, "asymmetry": 0.04, "isotope": "2H", "quadrupole_coupling_size_MHz": 0.194, "highest_NQR_line_MHz": 0.147}, "H5": {"Vzz_1e21_V_per_m2": 2.68, "asymmetry": 0.04, "isotope": "2H", "quadrupole_coupling_size_MHz": 0.185, "highest_NQR_line_MHz": 0.141}, "H6": {"Vzz_1e21_V_per_m2": 2.69, "asymmetry": 0.04, "isotope": "2H", "quadrupole_coupling_size_MHz": 0.186, "highest_NQR_line_MHz": 0.141}, "O1": {"Vzz_1e21_V_per_m2": 11.7, "asymmetry": 0.27, "Vzz_axis": "towards a neighbouring S", "isotope": "17O", "quadrupole_coupling_size_MHz": 7.24, "highest_NQR_line_MHz": 2.14}, "O2": {"Vzz_1e21_V_per_m2": 11.8, "asymmetry": 0.28, "Vzz_axis": "towards a neighbouring S", "isotope": "17O", "quadrupole_coupling_size_MHz": 7.31, "highest_NQR_line_MHz": 2.16}, "O3": {"Vzz_1e21_V_per_m2": 11.8, "asymmetry": 0.25, "Vzz_axis": "towards a neighbouring S", "isotope": "17O", "quadrupole_coupling_size_MHz": 7.3, "highest_NQR_line_MHz": 2.16}, "Se1": {"Vzz_1e21_V_per_m2": 28.5, "asymmetry": 0.67}, "Se2": {"Vzz_1e21_V_per_m2": 28.5, "asymmetry": 0.8}, "S": {"Vzz_1e21_V_per_m2": 2.68, "asymmetry": 0.06, "isotope": "33S", "quadrupole_coupling_size_MHz": 4.49, "highest_NQR_line_MHz": 2.25}, "F1": {"Vzz_1e21_V_per_m2": 27.2, "asymmetry": 0.02}, "F2": {"Vzz_1e21_V_per_m2": 27.3, "asymmetry": 0.01}, "F3": {"Vzz_1e21_V_per_m2": 27.4, "asymmetry": 0.01}}}, "ground_state": {"method": "r²SCAN+rVV10", "program": "dft", "energy_above_hull_meV_per_atom": 272, "magnetic_order": "none"}, "notes_on_the_results": {"notes": ["By Löwdin's projections, O1's p orbital along the axis of Vzz holds 1.47 electrons, and the two across it 1.76 each on average; O2's p orbital along the axis of Vzz holds 1.47 electrons, and the two across it 1.77 each on average; O3's p orbital along the axis of Vzz holds 1.47 electrons, and the two across it 1.76 each on average. These counts move charge from anions to cations, so they compare only between sites with like neighbours, and to about 0.03 electron. In our tests such counts followed large changes of a gradient, but not always those of about 10%.", "Where the asymmetry is near 1, Vzz's sign and axis say little.", "The remaining notes are on the crystal's structure and ground state.", "In our tests on crystals of molecules, so narrow a gap in r²SCAN+rVV10 was typically 25 to 40% narrower than HSE06's, which may itself be too narrow."]}, "run_times": {"this_property": ["r²SCAN+rVV10 single point with electric field gradients (36 atoms, 100 k-points): 15 s on 16 vCPUs (AMD EPYC).", "r²SCAN+rVV10 single point (36 atoms, 100 k-points): 51 s on 16 vCPUs (Intel Xeon).", "Together these used 18 vCPU-minutes."]}}